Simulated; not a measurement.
{"formula": "Sr2CaP2", "space_group": "Ibam", "property": "point defect", "of": {"defect": "interstitial Sr"}, "method": {"name": "r²SCAN+rVV10 supercell at one k-point, searched from several starting structures in PBEsol, corrected for its size, and set against HSE06's band edges", "program": "VASP 6.6.1, with our DFT code for the band edges and the permittivity, and pydefect 0.10.1 for the correction"}, "notes": ["Charges from +2 to 0 were calculated, in a supercell of 50 atoms whose images lie 11.9 Å apart. There, at one mean-value k-point, away from Γ, VASP relaxed eight defect structures with PBEsol, and then, with r²SCAN+rVV10, the best at each charge that the defect held. A relaxation stops, often at its first step in the second functional, once it is predicted to gain under 4 meV more in the first or 8 meV in the second, and that gain is counted. One that runs out of steps may have up to 50 meV left. The size correction (after Kumagai and Oba) uses a static permittivity of 11 to 43 by axis.", "Each charge's spin was chosen at a k-point that splits degenerate levels, and in PBEsol unless another came close there, so a higher one may be the true one. Only its likeliest places were calculated, so a lower one may have been missed. Only the nearest neighbours are listed, so longer bonds may be left out.", "The remaining notes are on the crystal's structure and ground state.", "The gap in r²SCAN+rVV10 is typically 20 to 30% too narrow, by our tests."], "caution": "Some of these results are doubtful; see the notes after them.", "values": {"host_band_gap_eV": 1.96, "stable_charges": [2, 0], "further_charges_may_be_stable": true, "transition_levels": [{"charges": "+2/0", "above_valence_band_eV": 1.6, "below_conduction_band_eV": 0.36}], "formation_energy_with_fermi_level_at_valence_band_top_eV": {"+2": -0.29, "0": 2.92}, "formation_energy_with_fermi_level_in_mid_gap_eV": 1.67, "growth_for_these_energies": {"favours_the_defect": "most", "chemical_potentials_from_elements_at_0_K_eV": {"Sr": -0.41}, "in_equilibrium_with": ["the phases into which the crystal would decompose, in its place", "solid Sr₃P₂ from the Materials Project", "solid Sr₅P₃ (structure by analogy)"]}, "opposite_growth": {"chemical_potentials_from_elements_at_0_K_eV": {"Sr": -0.99}, "in_equilibrium_with": ["the phases into which the crystal would decompose, in its place", "solid Sr₃P₂ from the Materials Project", "solid Sr₅P₄ (structure by analogy)"], "adds_to_formation_energy_eV": 0.59}, "unpaired_electrons": {"+2": 0, "0": 2}}, "structure": {"cell": {"a": 7.665, "b": 11.888, "c": 6.544}, "sites": [["Sr", "8j", 0.1401, 0.3535, 0], ["Ca", "4a", 0, 0, 0.25], ["P", "8j", 0.2471, 0.1105, 0]], "relaxed_in": "r²SCAN+rVV10", "starting_structure": "a calculated one from the Alexandria database"}, "ground_state": {"method": "r²SCAN+rVV10", "program": "our DFT code", "energy_above_hull_meV_per_atom": 49, "magnetic_order": "none"}, "notes_on_the_results": {"notes": ["Aligned by the mean electrostatic potential, HSE06's valence-band top lies 0.29 eV below r²SCAN+rVV10's, and its conduction-band bottom 0.13 eV above r²SCAN+rVV10's, whose gap is 1.54 eV with the supercell's settings. Unless it is said below, a deep level stays put while those edges move, so its depth changes by that edge's shift.", "The level (+2/0) is where those two charges cross, but the charge +1 may be stable between them, since the search for a trapped electron found only one that has at most a quarter of its orbital on any one atom, and whose depth this method can't give. Such a carrier can still be a small polaron that one atom shares with its neighbours. By r²SCAN or r²SCAN+rVV10, with the self-interaction taken out, most that we examined had over two thirds of their orbital on seven atoms. The charge of 0 may not be stable at all, since the state at a charge of +1 may lie lower.", "At a charge of +2, it has 4 P at 2.88 to 2.98 Å, 2 Sr at 3.01 Å and 1 Ca at 3.33 Å, and 2 Sr atoms have moved 0.8 Å away from it. At a charge of 0, with two unpaired electrons and 67% of the atoms' spin on three Sr and three Ca, it has 4 P at 2.95 to 3.07 Å, 4 Sr at 3.02 to 3.56 Å and 1 Ca at 3.11 Å.", "These energies put the crystal 49 meV per atom above its competing phases of other formulas, so it is taken as level with them, which narrows the chemical potentials' range or fixes them. From its element at 0 K, whatever else that would form, it costs 0.41 eV less.", "No run was made at a negative charge, since the search stops where PBEsol shows no level of the defect's own for more electrons, so such a state isn't ruled out.", "These further numbers aren't settled. A state at a charge of +1 isn't counted, since a carrier might trap itself more deeply. If it is counted, then by r²SCAN+rVV10's own states, at +2, +1 and 0, the metastable (+2/+1) lies 0.25 eV below the conduction-band bottom. A carrier in a wide orbital is counted from its band edge there, and moves with it from r²SCAN to HSE06. The energy of an electron in a wide orbital depends on the cell. At its one k-point, the perfect crystal's lowest empty level lies 0.30 eV above the conduction-band bottom. At a charge of +1 the search for a trapped electron found one that is bound by 0.43 eV, but only 16% of it lies on its leading atom. The distortion that traps the electron costs 0.33 eV, so that its light would peak at 1.21 eV.", "With the Fermi level less than 0.14 eV above the valence-band top its energy is below zero, so it would form until it had pushed the Fermi level back."], "on_the_method": {"known_error": "This sort of defect wasn't checked systematically, but donors' levels deeper than 0.1 eV were 0.4 eV from measured ones on average, and anion vacancies' 0.6 eV; formation energies were 0.5 eV off for Schottky and Frenkel pairs, nearly all in halides, and a like calculation of neutral oxygen vacancies was 0.8 eV off."}}, "run_times": {"this_property": ["Our DFT code, r²SCAN single point, 2 runs (10 atoms): 6 s (32 k-points) and 10 s (144 k-points) on 4 vCPUs (AMD EPYC).", "Our DFT code, r²SCAN single point with band energies, 3 runs (10 atoms): from 7 s (32 k-points, bands at 4 k-points) to 14 s (32 k-points, bands at 63 k-points) on 4 vCPUs, summing to 33 s.", "Our DFT code, HSE06 single point with band energies (10 atoms, 32 k-points, bands at 1 k-point): 48 s on 16 vCPUs (Intel Xeon).", "Our DFT code, r²SCAN DFPT Γ-point phonons, permittivity and Born charges with their ground state (10 atoms, 48 k-points, further k-points of its own for the field's response): 56 s on 16 vCPUs (AMD EPYC).", "Our DFT code, r²SCAN DFPT Γ-point phonons with their ground state (10 atoms, 240 k-points): 97 s on 16 vCPUs (Intel Xeon).", "pydefect, finite-size charge corrections, 10 runs: 2 to 3 s each on 4 vCPUs, summing to 24 s.", "Its runs, timed or not, include those on the perfect crystal, and any on an element, but not those behind its hull of competing phases."]}}